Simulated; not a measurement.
{"formula": "Bi25FeO40", "space_group": "P23", "property": "band gap", "method": {"name": "HSE06, without phonons or spin–orbit coupling, but for the values that name the coupling", "program": "dft", "known_error": "In our tests on 44 magnetic insulators of 3d metals, HSE06 missed the measured gap, mostly an edge of absorption, by 0.7 eV on average, and was usually too wide."}, "notes": ["Whether the gap is direct is left open, since the calculated cell is nearly 2 copies of a smaller one, whose bands it folds together.", "That is with the moments along c, and is only an estimate, since a magnet's band edges may be other states in the two methods.", "The remaining notes are on the crystal's structure and ground state.", "r²SCAN+U can choose the wrong magnetic order, or give one to a crystal that really has none."], "caution": "The crystal's structure or ground state is in some doubt; see the notes after the results.", "structure": {"cell": {"a": 10.254}, "sites": [["Bi", "1a", 0, 0, 0], ["Bi", "12j", 0.0165, 0.1799, 0.3239], ["Bi", "12j", 0.1849, 0.4857, 0.6733], ["Fe", "1b", 0.5, 0.5, 0.5], ["O", "4e", 0.1854, 0.1854, 0.1854], ["O", "4e", 0.3926, 0.3926, 0.3926], ["O", "4e", 0.6925, 0.6925, 0.6925], ["O", "4e", 0.8875, 0.8875, 0.8875], ["O", "12j", 0.0113, 0.3676, 0.7428], ["O", "12j", 0.1356, 0.2493, 0.4873]], "relaxed_in": "r²SCAN+U (U = 2.5 eV on Fe)", "starting_structure": "a calculated one from the Materials Project"}, "values": {"band_gap_eV": 2.23, "gap_type": null, "least_direct_gap_eV": null, "band_gap_with_spin_orbit_eV": 2.29, "sizes_of_the_largest_moments_within_atomic_spheres_μB": {"Fe": 3.81, "O": 0.16}}, "ground_state": {"method": "r²SCAN+U", "program": "dft", "energy_above_hull_meV_per_atom": 12, "band_gap_eV": 1.3, "band_gap_with_spin_orbit_eV": 1.36, "magnetic_order": "ferromagnetic", "kind_of_order_is_decided_in_this_method": false}, "notes_on_the_results": {"notes": ["The gap with spin–orbit coupling is HSE06's, plus the 0.06 eV that the coupling adds to the gap in r²SCAN+U on this structure.", "The remaining notes are on the crystal's structure and ground state.", "The magnetic order is undecided, since the lowest states are too close to rank with confidence. The spins lie 10.3 Å or more apart and hardly couple, so they would be paramagnetic at all but the lowest temperatures."]}, "run_times": {"this_property": ["HSE06 single point with band energies (66 atoms, 4 k-points, bands at 2 k-points, spin-polarised): 71 s on 32 vCPUs (AMD EPYC)."]}}